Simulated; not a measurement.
{"formula": "Al2(HPO3)3·4H2O", "space_group": "P2_1", "property": "band gap under pressure", "method": {"name": "r²SCAN, from cells of slightly less and more volume with the shape and atoms relaxed, at 0 K", "program": "dft", "known_error": "In our tests of r²SCAN on nine mostly stiff crystals without moments, the gap's dE/d ln V was on average 1.0 eV from the measured one and its dE/dP 7 meV per GPa, though a soft crystal's error per GPa can be many times that."}, "notes": ["The remaining notes are on the crystal's structure and ground state.", "The gap in r²SCAN is typically 20 to 30% too narrow, by our tests."], "structure": {"cell": {"a": 7.564, "b": 9.917, "c": 8.1, "beta": 111.15}, "sites": [["Al", "2a", 0.0635, 0, 0.0234], ["Al", "2a", 0.4116, 0.7737, 0.6246], ["H", "2a", 0.0459, 0.738, 0.457], ["H", "2a", 0.1058, 0.1594, 0.3674], ["H", "2a", 0.1285, 0.8251, 0.336], ["H", "2a", 0.1614, 0.5932, 0.2923], ["H", "2a", 0.241, 0.4538, 0.244], ["H", "2a", 0.2616, 0.2424, 0.5069], ["H", "2a", 0.2699, 0.9478, 0.7706], ["H", "2a", 0.2697, 0.0297, 0.6026], ["H", "2a", 0.3509, 0.6792, 0.0768], ["H", "2a", 0.3793, 0.3065, 0.9154], ["H", "2a", 0.461, 0.4535, 0.7829], ["P", "2a", 0.2184, 0.7215, 0.9142], ["P", "2a", 0.2526, 0.2747, 0.9994], ["P", "2a", 0.4554, 0.9737, 0.3429], ["O", "2a", 0.0408, 0.6375, 0.8779], ["O", "2a", 0.084, 0.3686, 0.923], ["O", "2a", 0.1368, 0.5188, 0.2088], ["O", "2a", 0.1538, 0.1837, 0.493], ["O", "2a", 0.1592, 0.7539, 0.4258], ["O", "2a", 0.1845, 0.8721, 0.9267], ["O", "2a", 0.2039, 0.1276, 0.9547], ["O", "2a", 0.2409, 0.9744, 0.2504], ["O", "2a", 0.3049, 0.6975, 0.7741], ["O", "2a", 0.3244, 0.9509, 0.6773], ["O", "2a", 0.3531, 0.3025, 0.1973], ["O", "2a", 0.4683, 0.6044, 0.5603], ["O", "2a", 0.4885, 0.353, 0.5311]], "relaxed_in": "r²SCAN", "starting_structure": "a calculated one from the Materials Project"}, "values": {"gap_slope_with_pressure_meV_per_GPa": 134, "gap_slope_with_log_volume_eV": -4.08, "least_direct_gap_slope_with_log_volume_eV": -4.21, "hydrostatic_bulk_modulus_GPa": 30.5}, "ground_state": {"method": "r²SCAN", "program": "dft", "energy_above_hull_meV_per_atom": 2, "band_gap_eV": 6.65, "magnetic_order": "none"}, "notes_on_the_results": {"notes": ["With 2% less and more volume (steps of 0.02 in ln V), and the shape and atoms relaxed, the pressure changes by +0.63 and −0.59 GPa, which is a bulk modulus of 30.5 GPa. Each 1% of volume changes a by 0.20%, b by 0.01% and c by 0.75%, and the angles too.", "The r²SCAN gap changes by +84 meV when squeezed and by −79 meV when stretched, so dE/d ln V is −4.08 eV and dE/dP is 133.7 meV per GPa.", "The least direct gap changes by +88 meV when squeezed and by −81 meV when stretched, so its dE/d ln V is −4.21 eV and its dE/dP is 137.8 meV per GPa."]}, "run_times": {"this_property": ["r²SCAN relaxation in a fixed cell, 9 runs (58 atoms, 72 k-points): from 33 s (1 step) to 2.0 min (7 steps) on 16 vCPUs (AMD EPYC), summing to 12 min.", "r²SCAN single point with band energies, 3 runs (58 atoms, 20 k-points, bands at 75 k-points): 44 to 50 s each on 16 vCPUs (AMD EPYC), summing to 2.4 min.", "Together these used 3.9 vCPU-hours."]}}